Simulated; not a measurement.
{"subject": "Segregation of Cl in place of Sc to the coincidence interface of Al3Sc(111) with Ru(0001)", "series": ["Guests in place of Sc at the coincidence interface of Al3Sc(111) with Ru(0001), in which the guest changes", "Cl in place of Sc at the interfaces of Al3Sc (L12), in which the other material or the faces that meet changes"], "method": "Plane-wave PAW r²SCAN, at a cutoff of 450 eV, with no spin–orbit coupling, zero-point energy or entropy. The periodic cell has 124 sites and one guest for every 0.87 nm² of the interface, 10.0 Å from its images. Its size is fixed, and its second interface, whose atoms are held, is 14.1 Å away across the Al3Sc. The learned potential PET-MAD proposed forms at the interface from 36 starts. r²SCAN relaxed 4 of those forms, mostly the likeliest to be lowest. The perfect crystal, in a cell of 108 sites, was searched likewise. Throughout, the perfect crystal included, the guest replaces one Sc atom. It may prefer another sort of site, which isn't compared here. A guest beside a vacancy wasn't tried, and a large one may lie lower there. Nor was it tried on the sites of the Ru or inside that, where it may lie lower. Relaxations ran to 0.015 eV/Å, looser than the program's default, on 4 k-points with a Gaussian smearing of 0.25 eV. Each energy is a single point on 27 k-points, at a smearing of 0.15 eV, with a search for lower electronic states, extrapolated to no smearing. In those the program solves a few k-points and interpolates to the rest, which isn't its default, and the search's trials take a coarser mesh. The other cells' meshes are about as dense. The other methods are such single points on r²SCAN's lowest structures, scaled to their own volume of Al3Sc: PBEsol (390 eV, lengths × 0.9961) and RPBE (390 eV, lengths × 1.0128). Neighbours are an element's atoms up to 1.25 times as far as its nearest. A segregation energy is a form's energy less that of the guest's lowest form in the perfect crystal, so a negative one means that the interface binds it. Whether the guest would dissolve or precipitate isn't tested.", "known_errors": "In our tests on 6 cases at interfaces, twice the area moved the lowest segregation energy by 0.04 eV on average (8% of the mean size, and at most 0.11 eV), and the change in the work of separation by 0.07 eV on average (8% of the mean size, and at most 0.18 eV). Harder searches on other potentials found a form over 0.05 eV lower, in the bulk or at the interface, in none of 20 random cases, and on the faces in 4 of 20. None of those tests had a compound wire or SiO2. ", "lab_check": "Too few measurements could be compared to pass or fail our segregation energies at interfaces. Against the only one, a loosely measured enthalpy at Al's interface with Al₂O₃, r²SCAN bound the guest too weakly, by 57% of the measured size.", "clean_interface": {"method": "r²SCAN", "surface_cells_of_wire_and_partner": [3, 13], "angle_between_their_shortest_lattice_vectors_deg": 16.1, "wire_strain_percent": 0, "partner_principal_strains_percent": [2.7, 2.7], "wire_thickness_A": 14.1, "partner_thickness_A": 8.5, "wire_atoms_in_a_full_layer": 12, "wire_atoms_added_at_the_interface": 0, "wires_outer_layers": [{"atoms": 12, "spacing_from_the_partners_first_layer_A": 2.17}], "pairs_across_the_interface": {"Al-Ru": {"shortest_A": 2.42, "within_3.2_A": {"pairs_per_nm2": 31.1, "mean_A": 2.71}}, "Sc-Ru": {"shortest_A": 2.45, "within_3.79_A": {"pairs_per_nm2": 15.0, "mean_A": 3.11}}}, "work_of_separation_J_m2": 3.97, "work_of_parting_one_layer_within_the_wire_J_m2": 2.54, "found_by": "learned potentials' searches over translations and the number of the wire's formula units, with the lowest forms relaxed in r²SCAN. The orientation and termination were chosen, and the interface was kept sharp."}, "in_the_perfect_crystal": [{"form": "in place of Sc", "r²SCAN": {"site_without_the_guest": {"neighbours": "12 Al at a mean 2.89 Å", "Voronoi_volume_A3": 17.1}, "guest_to_neighbours_A": {"Al": [2.85, 2.85, 2.85, 2.85, 2.86, 2.86, 2.86, 2.86, 2.86, 2.86, 2.86, 2.86]}, "guest_Voronoi_volume_A3": 16.5, "largest_move_of_the_host_A": 0.04, "guest_Bader_charge_e": -1.07}}], "at_the_interface": [{"form": "in place of Sc, 1.2 Å from the plane", "such_places_per_nm2": 1.15, "r²SCAN": {"site_without_the_guest": {"neighbours": "1 Ru at a mean 2.45 Å and 9 Al at a mean 2.91 Å", "Voronoi_volume_A3": 17.4}, "guest_to_neighbours_A": {"Ru": [2.3], "Al": [2.82, 2.83, 2.83, 2.87, 2.87, 2.87, 2.92, 2.92, 2.92]}, "guest_Voronoi_volume_A3": 16.4, "largest_move_of_the_host_A": 0.1, "guest_Bader_charge_e": -0.89, "segregation_energy_eV": -1.28}}, {"form": "in place of Sc, 2.6 Å from the plane (the roomiest site)", "such_places_per_nm2": 3.46, "r²SCAN": {"site_without_the_guest": {"neighbours": "12 Al at a mean 2.91 Å", "Voronoi_volume_A3": 17.5}, "guest_off_that_site_A": 1.09, "guest_to_neighbours_A": {"Al": [2.31, 2.49, 2.75], "Sc": [2.72]}, "guest_Voronoi_volume_A3": 18.3, "largest_move_of_the_host_A": 0.76, "guest_Bader_charge_e": -1.12, "segregation_energy_eV": -0.57}}, {"form": "in place of Sc, 0.5 Å from the plane (the tightest site)", "such_places_per_nm2": 1.15, "r²SCAN": {"site_without_the_guest": {"neighbours": "3 Ru at a mean 2.77 Å and 9 Al at a mean 2.87 Å", "Voronoi_volume_A3": 16.4}, "guest_off_that_site_A": 0.66, "guest_to_neighbours_A": {"Ru": [2.31, 2.31, 2.31], "Al": [2.94, 2.95, 2.96, 2.97, 2.98, 2.98, 3.32, 3.33, 3.33]}, "guest_Voronoi_volume_A3": 15.9, "largest_move_of_the_host_A": 0.1, "guest_Bader_charge_e": -0.65, "segregation_energy_eV": -0.42}}, {"form": "in place of Sc, 1.3 Å from the plane", "such_places_per_nm2": 1.15, "r²SCAN": {"site_without_the_guest": {"neighbours": "3 Ru at a mean 2.78 Å and 9 Al at a mean 2.88 Å", "Voronoi_volume_A3": 16.6}, "guest_off_that_site_A": 1.17, "guest_to_neighbours_A": {"Al": [2.23, 2.5, 2.79], "Ru": [2.48]}, "guest_Voronoi_volume_A3": 19.1, "largest_move_of_the_host_A": 1.52, "guest_Bader_charge_e": -1.0, "segregation_energy_eV": -0.42}}], "lowest_form": {"segregation_energy_eV": {"r²SCAN": -1.28, "PBEsol": -1.12, "RPBE": -1.0}, "agreement": "The methods agree on the sign. In r²SCAN, PBEsol and RPBE the interface binds the guest. They span 0.28 eV, or 22% of the largest."}, "cohesion": {"method": "The cell is parted between its two materials by 13 Å of vacuum, with a dipole correction, and relaxed. The change in the work of separation is the guest's energy on the faces less that in its lowest form at the interface (Rice and Wang's measure), so a positive one strengthens it and a negative one embrittles it. This is ideal brittle parting, with no plasticity, and it matters only as far as the guest gathers there. r²SCAN relaxed 3 of the potential's forms on the faces. The two materials stay joined at the cell's second interface.", "lab_check": "This sort missed its lab check, of the sign of a guest's effect on adhesion. With the guest in the lowest form that counted on either face, r²SCAN (in some cases r²SCAN+rVV10) had the right sign in 12 of 13 cases where it lowers a measured adhesion, and in 6 of 11 where it raises one (3 of 11 before we found values on oxides' faces unsound, and stopped counting them). With the guest kept on the wire's face those were 9 of 13 and 9 of 11. Most of the measurements are loose, and a bare face can be far more reactive than a real one.", "doubts": ["Some of these results are doubtful; see the notes after them."], "with_the_guest_on_the_face_of_the_wire": {"form": "1.5 Å beyond the outermost plane of the face of Al3Sc, with one Sc site left empty 2.3 Å away", "r²SCAN": {"site_without_the_guest": {"neighbours": "9 Al at a mean 2.88 Å"}, "guest_off_that_site_A": 2.34, "guest_to_neighbours_A": {"Al": [2.36, 2.37]}, "largest_move_of_the_host_A": 0.22, "guest_Bader_charge_e": -0.93, "change_in_work_function_eV": -0.04, "segregation_energy_eV": -3.28}, "change_in_work_of_separation_eV_per_guest": {"r²SCAN": -2.0, "PBEsol": -1.51, "RPBE": -1.76}, "at_this_coverage": {"r²SCAN": {"J_m2": -0.37, "percent_of_the_clean_work": -9.3}}, "agreement": "The methods agree on the sign. In r²SCAN, PBEsol and RPBE it lowers the work of this parting, which isn't the easiest. They span 0.49 eV, or 24% of the largest."}, "with_the_guest_on_the_face_of_the_other_material": {"form": "1.9 Å beyond the outermost plane of the face of Ru, with one Sc site left empty on the other face", "r²SCAN": {"site_without_the_guest": {"neighbours": "9 Al at a mean 2.88 Å"}, "guest_to_neighbours_A": {"Ru": [2.47, 2.48, 2.48]}, "largest_move_of_the_host_A": 0.15, "guest_Bader_charge_e": -0.5, "change_in_work_function_eV": 0.0, "segregation_energy_eV": -3.33}, "change_in_work_of_separation_eV_per_guest": {"r²SCAN": -2.05, "PBEsol": -1.67, "RPBE": -1.67}, "at_this_coverage": {"r²SCAN": {"J_m2": -0.38, "percent_of_the_clean_work": -9.5}}, "agreement": "The methods agree on the sign. In r²SCAN, PBEsol and RPBE it lowers the work of separation of the interface. They span 0.38 eV, or 19% of the largest."}, "notes_on_the_results": {"doubts": ["The clean Al3Sc parts more easily within itself, so this isn't where the joint would break, and its own atoms may also gain by staying on the other face."]}}, "structure": {"about": "The lowest form at the interface, relaxed in r²SCAN, in Å, from the guest outwards. The interface is normal to z.", "cell": [[8.669, 5.005, 0.0], [-8.669, 5.005, 0.0], [0.0, 0.0, 22.54]], "atoms": "Cl 0.00 0.00 0.00; Ru 0.01 0.00 2.30; Al 1.65 -2.29 0.04; Al -2.82 -0.28 0.05; Al 1.16 2.58 0.05; Al -1.14 -2.63 0.09; Al 2.84 0.34 0.09; Al -1.72 2.30 0.10; Al -1.40 -0.85 -2.41; Al -0.03 1.65 -2.41; Al 1.44 -0.79 -2.41; Ru -0.56 2.74 2.19; Ru -2.09 -1.87 2.19; Ru -2.65 0.82 2.23; Ru 2.67 -0.89 2.18; Ru 2.05 1.88 2.22; Ru 0.62 -2.72 2.22; Sc 0.04 -3.38 -2.41; Sc -2.95 1.66 -2.41; Sc 2.91 1.73 -2.41; Ru -1.58 -0.38 4.29; Ru 1.13 -1.19 4.29; Ru 0.47 1.56 4.29; Al 4.30 -2.46 0.10; Al -4.28 -2.50 0.10; Al -0.01 4.97 0.11; Al -2.85 -3.32 -2.40; Al 4.30 -0.81 -2.40; Al -1.45 4.13 -2.40; Al 2.88 -3.30 -2.39; Al 1.42 4.15 -2.39; Al -4.30 -0.85 -2.40; Al -1.45 0.83 -4.77; Al 0.01 -1.67 -4.77; Al 1.45 0.84 -4.77; Ru 4.63 1.11 2.18; Ru -4.65 -1.12 2.17; Ru -2.17 2.33 4.29; Ru -0.93 -3.06 4.28; Ru 3.12 0.71 4.28; Sc -5.78 0.00 -0.07; Sc 5.78 0.00 -0.06; Sc -2.90 -1.68 -4.78; Sc 2.90 -1.67 -4.78; Sc 0.00 3.35 -4.78; Ru -5.37 1.53 2.18; Ru -4.21 0.39 4.27; Ru 2.46 3.45 4.27; Ru 1.77 -3.85 4.27; Ru 5.40 -1.56 2.19; Ru -0.23 4.28 4.29; Ru -3.59 -2.35 4.28; Ru 3.83 -1.95 4.28; Ru 0.01 0.00 6.34; Al -4.32 0.83 -4.78; Al 1.44 -4.16 -4.78; Al 2.89 3.33 -4.78; Al -1.44 -4.17 -4.78; Al -2.89 3.34 -4.78; Al 4.34 0.84 -4.78; Ru -2.64 0.78 6.35; Ru 0.66 -2.68 6.35; Ru 2.00 1.90 6.35; Ru -2.05 -1.94 6.36; Ru 2.71 -0.81 6.36; Ru -0.64 2.75 6.36; Sc 0.00 0.00 -7.14; Ru 5.78 0.00 4.30; Ru -7.31 -0.42 2.18; Ru 7.33 0.44 2.19; Al -2.88 0.01 -7.13; Al 1.44 -2.51 -7.13; Al 1.46 2.50 -7.13; Al -1.44 -2.51 -7.14; Al -1.45 2.50 -7.14; Al 2.89 0.01 -7.14; Ru -4.69 -1.18 6.32; Ru 4.66 1.12 6.36; Ru -5.30 1.53 6.32; Ru 5.37 -1.54 6.36; Ru -1.54 -0.41 8.43; Ru 0.42 1.54 8.43; Ru 1.14 -1.13 8.43; Al 0.00 -5.00 -7.15; Al -4.33 2.50 -7.15; Al 4.34 2.50 -7.15; Ru -2.15 2.29 8.43; Ru -0.90 -3.01 8.43; Ru 3.07 0.72 8.43; Sc -5.78 0.00 -7.14; Sc 5.78 0.00 -7.16; Ru -4.16 0.29 8.37; Ru 1.84 -3.75 8.37; Ru 2.34 3.47 8.37; Ru -3.71 -2.35 8.47; Ru -0.17 4.40 8.47; Ru 3.90 -2.04 8.47; Al 1.43 -0.83 -9.49; Al -1.42 -0.82 -9.50; Al 0.01 1.65 -9.50; Ru -7.34 -0.35 6.32; Ru 7.32 0.41 6.36; Sc -2.87 1.69 -9.51; Sc -0.02 -3.34 -9.51; Sc 2.91 1.65 -9.51; Ru 5.78 0.00 8.50; Al -4.33 -0.81 -9.49; Al -1.45 4.17 -9.53; Al 4.34 -0.83 -9.53; Al -1.45 0.92 10.53; Al -0.06 -1.72 10.53; Al 1.53 0.80 10.53; Sc -2.82 -1.56 10.73; Sc 0.07 3.22 10.73; Sc 2.77 -1.66 10.73; Al -5.79 1.65 -9.49; Al 5.79 1.66 -9.53; Al 4.42 0.90 10.54; Al -4.42 0.97 10.68; Al -7.20 -0.84 -9.49; Al 5.68 -1.63 10.54; Al -5.61 -1.66 10.68; Al 7.25 0.73 10.54; Al -7.30 0.69 10.68"}, "run_times": ["relaxations with the learned potential PET-MAD, which propose the guest's sites, 3 runs (108 to 124 atoms): 102 to 321 s each on 16 vCPUs (AMD EPYC, Intel Xeon).", "r²SCAN relaxation, 15 runs (108 to 124 atoms): 72 to 1,438 s each on 8 vCPUs (AMD EPYC, Intel Xeon).", "r²SCAN single point, with a search for lower electronic states, in the DFT code, 2 runs (108 atoms): 221 to 736 s each on 8 vCPUs (AMD EPYC, Intel Xeon).", "PBEsol stresses of the perfect crystal, for its lattice, in the DFT code (4 atoms): 5 s on 16 vCPUs (AMD EPYC).", "PBEsol single point, with a search for lower electronic states, in the DFT code, 2 runs (108 atoms): 108 to 154 s each on 8 vCPUs (AMD EPYC, Intel Xeon).", "RPBE stresses of the perfect crystal, for its lattice, in the DFT code (4 atoms): 5 s on 16 vCPUs (AMD EPYC).", "RPBE single point, with a search for lower electronic states, in the DFT code, 2 runs (108 atoms): 138 to 288 s each on 8 vCPUs (AMD EPYC, Intel Xeon).", "r²SCAN single point, with a search for lower electronic states, in the DFT code, 7 runs (124 atoms): 440 to 794 s each on 16 vCPUs (AMD EPYC, Intel Xeon).", "PBEsol single point, with a search for lower electronic states, in the DFT code (124 atoms): 335 s on 16 vCPUs (Intel Xeon).", "PBEsol single point, with a search for lower electronic states, in the DFT code, 2 runs (124 atoms): 15 to 23 s each on one H200.", "RPBE single point, with a search for lower electronic states, in the DFT code (124 atoms): 368 s on 16 vCPUs (Intel Xeon).", "RPBE single point, with a search for lower electronic states, in the DFT code, 2 runs (124 atoms): 20 to 23 s each on one H200.", "r²SCAN single point, with a search for lower electronic states, in the DFT code (124 atoms): 45 s on one H200.", "PBEsol single point, with a search for lower electronic states, in the DFT code, 2 runs (124 atoms): 22 s each on one H100.", "RPBE single point, with a search for lower electronic states, in the DFT code, 2 runs (124 atoms): 23 to 56 s each on one H100."]}